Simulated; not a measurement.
{"formula": "Ca3PdSb3", "space_group": "C2/m", "property": "Mössbauer parameters", "of": {"nucleus": "121Sb"}, "method": {"name": "r²SCAN+rVV10", "program": "dft", "known_error": "In our tests its isomer shifts missed 16 measured ones by 0.5 mm/s on average, and its quadrupole couplings missed 83 measured ones of various elements, three of them Sb's, by 10% in the median."}, "notes": ["The parameters are for atoms at rest. Velocities are for the γ ray of 37.13 keV. The coupling is eQVzz, for the ground level's tabulated quadrupole moment Q of −543 mb (Stone, IAEA, INDC(NDS)-0833, 2021). A site's number counts its element's sites in the structure's order.", "The isomer shift is against InSb, from the density at the nucleus by a straight line that is fitted to the measured shifts of 16 sites. In our tests that line put InSb itself at +0.47 mm/s, and not at zero. How well it ranks similar crystals hasn't been tested.", "Spin–orbit coupling is left out, which can move the gradients at and beside Sb. In our tests it moved some heavy elements' by next to nothing, and Bi's in Bi₂Se₃ by over half."], "structure": {"cell": {"a": 11.522, "b": 4.537, "c": 14.843, "beta": 106.55}, "sites": [["Ca", "4i", 0.0438, 0, 0.3898], ["Ca", "4i", 0.0707, 0, 0.9148], ["Ca", "4i", 0.2569, 0, 0.2309], ["Pd", "4i", 0.2609, 0, 0.602], ["Sb", "4i", 0.3421, 0, 0.9204], ["Sb", "4i", 0.3629, 0, 0.4498], ["Sb", "4i", 0.4531, 0, 0.759]], "relaxed_in": "r²SCAN+rVV10", "starting_structure": "a calculated one from the Alexandria database"}, "values": {"sites": {"Sb1": {"isomer_shift_mm_per_s": 0.26, "quadrupole_coupling_mm_per_s": -17.26, "Vzz_1e21_V_per_m2": 39.4, "asymmetry": 0.01, "Vzz_axis": "towards a neighbouring Sb"}, "Sb2": {"isomer_shift_mm_per_s": 0.82, "quadrupole_coupling_mm_per_s": -9.79, "Vzz_1e21_V_per_m2": 22.3, "asymmetry": 0.14, "Vzz_axis": "at 60° to its shortest bond (to Pd)"}, "Sb3": {"isomer_shift_mm_per_s": 0.86, "quadrupole_coupling_mm_per_s": -14.31, "Vzz_1e21_V_per_m2": 32.6, "asymmetry": 0.47, "Vzz_axis": "towards a neighbouring Sb"}}, "mean_isomer_shift_mm_per_s": 0.65}, "ground_state": {"method": "r²SCAN+rVV10", "program": "dft", "energy_above_hull_meV_per_atom": 66, "magnetic_order": "none"}, "notes_on_the_results": {"notes": ["By Löwdin's projections, Sb1's valence shell holds 1.62 s and 3.91 p electrons, of which the p orbital along the axis of Vzz holds 1.02 electrons, and the two across it 1.45 each on average; Sb2's valence shell holds 1.58 s and 3.75 p electrons, of which the p orbital along the axis of Vzz holds 1.07 electrons, and the two across it 1.34 each on average; Sb3's valence shell holds 1.58 s and 3.90 p electrons, of which the p orbital along the axis of Vzz holds 1.05 electrons, and the two across it 1.42 each on average. These counts move charge from anions to cations, so they compare only between sites with like neighbours, and to about 0.03 electron. In our tests such counts followed large changes of a gradient, but not always those of about 10%. In a few test crystals an s electron was worth about −19 mm/s of shift, and a p electron +1."]}, "run_times": {"this_property": ["r²SCAN+rVV10 single point with electric field gradients, 2 runs (14 atoms): 21 s (288 k-points) and 40 s (540 k-points) on 16 vCPUs.", "r²SCAN+rVV10 single point (14 atoms, 288 k-points): 37 s on 16 vCPUs (Intel Xeon).", "Together these used 26 vCPU-minutes."]}}